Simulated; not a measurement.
{"formula": "Ag2CoGaF7", "space_group": "Imma", "property": "lattice thermal conductivity", "of": {"temperature_K": 300}, "method": {"name": "harmonic phonons by finite displacements in r²SCAN+U", "program": "Our DFT code for the forces and phonopy 4.13 for the interpolation, with our own scripts for the force constants and sums", "known_error": "In our tests of r²SCAN, 11 of 136 crystals with a measured structure had an imaginary mode, and in 7 crystals whose lowest mode was at 20i to 73i cm⁻¹, VASP's lay within 9 cm⁻¹ of it."}, "notes": ["Wavevectors q are in the reciprocal axes of the conventional cell.", "The remaining notes are on the crystal's structure and ground state.", "In our tests on five chlorides and bromides, the gap in r²SCAN with a U was up to 1.5 eV too narrow. We have tested no fluoride, whose gap may be several eV too narrow.", "r²SCAN+U can choose the wrong magnetic order, or give one to a crystal that really has none."], "caution": "Some of these results are doubtful; see the notes after them.", "values": {"conductivity_W_per_m_K": null}, "structure": {"cell": {"a": 7.3, "b": 10.249, "c": 7.751}, "sites": [["Ag", "4a", 0, 0, 0], ["Ag", "4c", 0.25, 0.25, 0.25], ["Co", "4d", 0.25, 0.25, 0.75], ["Ga", "4b", 0, 0, 0.5], ["F", "4e", 0, 0.25, 0.8539], ["F", "8h", 0, 0.0867, 0.2812], ["F", "16j", 0.1879, 0.1155, 0.5651]], "relaxed_in": "r²SCAN+U (U = 2.3 eV on Co)", "starting_structure": "a calculated one from the Materials Cloud three-dimensional crystals database, as copied in the data set Massive Atomic Diversity"}, "ground_state": {"method": "r²SCAN+U", "program": "our DFT code", "energy_above_hull_meV_per_atom": 9, "magnetic_order": "antiferromagnetic"}, "notes_on_the_results": {"notes": ["No conductivity was calculated, since the Boltzmann equation needs every phonon to be real.", "There are imaginary modes at 3 of the 5 wavevectors that were calculated. The lowest calculated mode is 22i cm⁻¹ at q = (1/2, 0, 1/2). It has 52% of its kinetic energy on F and 47% on Ag. F moves furthest. So the crystal would probably distort at 0 K, unless zero-point motion prevents it. Heat can make such a structure stable, which harmonic phonons can't show."]}, "run_times": {"this_property": ["Our DFT code, r²SCAN+U single point, 93 runs (spin-polarised): from 22 s (22 atoms, 128 k-points) to 17 min (44 atoms, 64 k-points) on 16 vCPUs, summing to 6.9 h.", "Our DFT code, PBEsol+U single point, 4 runs (22 atoms, spin-polarised): from 14 s (3×3×3 k-mesh, light settings) to 28 s (45 k-points) on 4 vCPUs (AMD EPYC), summing to 79 s.", "Our DFT code, PBEsol+U search for the lowest filling of the orbitals, 2 runs (22 atoms, 2×2×2 k-mesh, spin-polarised, light settings): 11 to 50 s each on 4 vCPUs (AMD EPYC).", "Our DFT code, PBEsol+U relaxation, 2 runs (22 atoms, spin-polarised): 19 s (45 k-points, 6 steps) and 24 s (5×5×5 k-mesh, 2 steps) on 16 vCPUs (AMD EPYC).", "Our DFT code, PBEsol+U single point with band energies, 2 runs (22 atoms, 5×5×5 k-mesh, spin-polarised): 16 s (bands at 5 k-points) and 32 s (bands at 76 k-points) on 16 vCPUs (AMD EPYC).", "Our DFT code, PBEsol+U DFPT permittivity and Born charges with their ground state (22 atoms, 75 k-points, 144-point k-mesh for the field's response in a reduced basis, spin-polarised): 12 min on 16 vCPUs (AMD EPYC).", "phonopy, phonon spectrum and thermal properties from given force constants (22 atoms): 8 s on 4 vCPUs (AMD EPYC).", "phonopy, phonon density of states from given force constants (22 atoms): 4 s on 4 vCPUs (AMD EPYC).", "Together these used 114 vCPU-hours."]}}